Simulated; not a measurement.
{"formula": "Ga2O3", "space_group": "R-3c", "property": "a dopant's or impurity's charge states, levels and formation energy", "of": {"defect": "Fe on Ga's site"}, "series": ["Guests on Ga's site in Ga2O3 (R-3c)", "Fe on Ga's site in different crystals"], "results": {"r²SCAN": {"method": {"name": "r²SCAN supercell at one k-point, searched from several starting structures in PBEsol, corrected for its size, and set against HSE06's band edges", "program": "VASP 6.6.1 for the supercells and the alignment of the band edges, and our DFT code for the host's permittivities, gap in HSE06 and competing phases, with our own scripts for the search, the relaxations and the size correction", "known_error": "As it's run here, against 45 measured levels of 3d metals on a site (19 in Si or Ge), this method was 0.21 eV off on average, or 17% of the gap (101% at worst), and mostly too high, where guessing mid-gap is 24% off. Any that it didn't find in the gap (8) count as at its edge. That missed our pass mark, since it often mistook the change from one guest to another. As it's run here, 30 levels of 3d metals were 0.19 eV from measured ones on average, or 22% of their mean depth, and mostly too high. Any that it didn't find in the gap (1) count as at its edge. The tests of the method as it's run here weren't blind: the calculation, and our rules for which values count, were refined after results on those cases had been seen, though nothing was fitted to them. With earlier builds and no larger supercell, a blind test passed our mark on 28 levels of Ti to Cu, nearly all in tetrahedral semiconductors, whose depths were 0.18 eV from measured ones on average (21% of the mean depth), though both in gaps of over 3.5 eV were 0.8 eV too high. Formation energies were checked only for 8 interstitial 3d metals in Si, and were 0.43 eV (16%) from measured ones on average, and mostly too low.", "formation_energies": "They are VASP's, all lowered by 0.05 eV, which is our DFT code's difference from it on single points at a charge of 0, each with its own elements. That is because VASP's PAW files here are lighter. At a charge of +2 the shifted energy still lies about 0.19 eV above our DFT code's."}, "values": {"host_band_gap_in_HSE06_eV": 4.64, "stable_charges": [2, 1, 0, -1], "further_charges_may_be_stable": true, "transition_levels": [{"charges": "+2/+1", "above_valence_band_eV": 1.49, "below_conduction_band_eV": 3.15}, {"charges": "+1/0", "above_valence_band_eV": 1.6, "below_conduction_band_eV": 3.04}, {"charges": "0/-1", "above_valence_band_eV": 4.19, "below_conduction_band_eV": 0.45}], "formation_energy_with_fermi_level_at_valence_band_top_eV": {"+2": -2.75, "+1": -1.26, "0": 0.33, "-1": 4.52}, "formation_energy_with_fermi_level_in_mid_gap_eV": 0.33, "growth_for_these_energies": {"favours_the_defect": "most", "chemical_potentials_from_elements_at_0_K_eV": {"Fe": -2.59, "Ga": -3.53}, "in_equilibrium_with": ["solid Fe₂O₃ from the Materials Project"]}, "unpaired_electrons": {"+2": 3, "+1": null, "0": 5, "-1": 4}, "capture_of_a_carrier": {"charge_before": 1, "captures": "electron", "zero_phonon_line_eV": 3.04, "relaxation_energy_eV": 1.07, "mean_phonon_energy_meV": 75, "huang_rhys_factor": 14.4, "classical_barrier_to_nonradiative_capture_eV": 0.9, "emission_peak_if_radiative_eV": 1.97, "emission_width_at_300_K_eV": 0.7}}, "bader_charges": {"method": "Bader's partition of r²SCAN's density in our DFT code, on VASP's structures and spins, in units of e. They are usually much smaller than formal charges.", "by_the_cell's_charge": {"+2": {"guest": 1.97, "atom_that_it_replaces": 2.01, "nearest_neighbours": [{"element": "O", "count": 6, "mean_charge": -1.15, "in_the_perfect_crystal": -1.34}]}, "+1": {"guest": 1.94, "atom_that_it_replaces": 2.01, "nearest_neighbours": [{"element": "O", "count": 6, "mean_charge": -1.24, "in_the_perfect_crystal": -1.34}]}, "0": {"guest": 1.87, "atom_that_it_replaces": 2.01, "nearest_neighbours": [{"element": "O", "count": 6, "mean_charge": -1.32, "in_the_perfect_crystal": -1.34}]}, "−1": {"guest": 1.43, "atom_that_it_replaces": 2.01, "nearest_neighbours": [{"element": "O", "count": 6, "mean_charge": -1.35, "in_the_perfect_crystal": -1.34}]}}}, "second_code": {"method": "Our DFT code repeated the stable states in r²SCAN as single points on VASP's structures and spins, with its own PAW files and its own energies of the elements. It then searched each for a lower electronic state, with the spin free and the atoms held. The structures, the band edges, any change in a larger supercell and any hydrogen-like estimate are taken from the first calculation, so those aren't checked.", "levels_above_valence_band": {"(+2/+1)": {"VASP_eV": 1.49, "dft_eV": 1.59, "difference_as_percent_of_the_gap": 2.2}, "(+1/0)": {"VASP_eV": 1.6, "dft_eV": 1.68, "difference_as_percent_of_the_gap": 1.9}, "(0/−1)": {"VASP_eV": 4.19, "dft_eV": 4.2, "difference_as_percent_of_the_gap": 0.4}}, "formation_energy_from_the_elements_in_mid_gap": {"VASP_eV": 1.32, "dft_eV": 1.27, "difference_as_percent": -3.7}, "search_by_charge": {"+2": "It found no state more than 0.05 eV lower.", "+1": "It found no state more than 0.05 eV lower.", "0": "It found no state more than 0.05 eV lower.", "−1": "It found no state more than 0.05 eV lower."}}}, "HSE06": {"method": {"name": "HSE06 supercell at one k-point, with the atoms relaxed from where r²SCAN left them after a search in PBEsol, and also from where the other hybrid did, and corrected for its size", "program": "Our DFT code, after the semilocal runs in VASP 6.6.1, with our own scripts for the search, the relaxations and the size correction", "known_error": "As it's run here, against 45 measured levels of 3d metals on a site (19 in Si or Ge), this method was 0.18 eV off on average, or 16% of the gap (101% at worst), where guessing mid-gap is 24% off. Any that it didn't find in the gap (7) count as at its edge. That missed our pass mark, since it often mistook the change from one guest to another. As it's run here, 30 levels of 3d metals were 0.18 eV from measured ones on average, or 21% of their mean depth. Any that it didn't find in the gap (5) count as at its edge. The tests of the method as it's run here weren't blind: the calculation, and our rules for which values count, were refined after results on those cases had been seen, though nothing was fitted to them."}, "values": {"host_band_gap_eV": 4.64, "stable_charges": [2, 1, 0, -1], "transition_levels": [{"charges": "+2/+1", "above_valence_band_eV": 0.83, "below_conduction_band_eV": 3.81}, {"charges": "+1/0", "above_valence_band_eV": 0.95, "below_conduction_band_eV": 3.68}, {"charges": "0/-1", "above_valence_band_eV": 3.87, "below_conduction_band_eV": 0.77}], "capture_of_a_carrier": {"charge_before": 1, "captures": "electron", "zero_phonon_line_eV": 3.68, "relaxation_energy_eV": 1.19, "mean_phonon_energy_meV": 78, "huang_rhys_factor": 15.3, "classical_barrier_to_nonradiative_capture_eV": 1.32, "emission_peak_if_radiative_eV": 2.5, "emission_width_at_300_K_eV": 0.75}}}, "DD-RSH-CAM": {"method": {"name": "DD-RSH-CAM supercell at one k-point, with the atoms relaxed from where r²SCAN left them after a search in PBEsol, and also from where the other hybrid did, and corrected for its size", "program": "Our DFT code, after the semilocal runs in VASP 6.6.1, with our own scripts for the search, the relaxations and the size correction", "known_error": "As it's run here, against 42 measured levels of 3d metals on a site (19 in Si or Ge), this method was 0.23 eV off on average, or 19% of the gap (89% at worst), where guessing mid-gap is 24% off. Any that it didn't find in the gap (7) count as at its edge. That missed our pass mark, since it often mistook the change from one guest to another. It gave no value for 3 more. As it's run here, 27 levels of 3d metals were 0.44 eV from measured ones on average, or 51% of their mean depth. We count that as a miss. Any that it didn't find in the gap (7) count as at its edge. It gave no value for 3 more, which may be the harder ones. The tests of the method as it's run here weren't blind: the calculation, and our rules for which values count, were refined after results on those cases had been seen, though nothing was fitted to them."}, "values": {"host_band_gap_eV": 5.89, "stable_charges": [2, 1, 0, -1], "further_charges_may_be_stable": true, "transition_levels": [{"charges": "+2/+1", "above_valence_band_eV": 1.08, "below_conduction_band_eV": 4.81}, {"charges": "+1/0", "above_valence_band_eV": 1.27, "below_conduction_band_eV": 4.63}, {"charges": "0/-1", "above_valence_band_eV": 5.11, "below_conduction_band_eV": 0.78}], "capture_of_a_carrier": {"charge_before": 1, "captures": "electron", "zero_phonon_line_eV": 4.63, "relaxation_energy_eV": 1.54, "mean_phonon_energy_meV": 52, "huang_rhys_factor": 29.7, "classical_barrier_to_nonradiative_capture_eV": 1.55, "emission_peak_if_radiative_eV": 3.09, "emission_width_at_300_K_eV": 0.76}}}}, "formation_energy_from_the_elements_in_mid_gap": {"about": "The guest comes from its element at 0 K, and any atom that it replaces returns to its own, so no compound limits their chemical potentials. The Fermi level is in the middle of HSE06's gap, and each method has its own lowest charge there. The elements have r²SCAN's structures and magnetic orders in each method, but for weak moments and moves worth under 0.05 eV, and any change that r²SCAN found in a larger supercell is added in each. Unless it's noted otherwise, the r²SCAN and rev-vdW-DF2 values are VASP's, shifted by our DFT code's difference from it on single points in r²SCAN. The HSE06 value comes from the same code and supercells as its levels, with no dispersion forces. The rev-vdW-DF2 value comes from single points in VASP on r²SCAN's structures and spins, at each charge within 0.5 eV of the lowest in r²SCAN. HSE06's and rev-vdW-DF2's formation energies haven't been checked against measurements. HSE06's value rests on elemental Fe, and a hybrid is poorly suited to a magnetic metal.", "r²SCAN": {"program": "VASP, shifted towards our DFT code", "charge": 0, "energy_eV": 1.27}, "HSE06": {"program": "our DFT code", "charge": 0, "energy_eV": 0.62, "by_charge_with_fermi_level_at_valence_band_top_eV": {"+2": -1.16, "+1": -0.34, "0": 0.62, "−1": 4.49}}, "rev-vdW-DF2": {"program": "VASP, shifted towards our DFT code", "charge": 0, "energy_eV": 1.84}, "agreement": {"on_the_sign": "they agree", "spread_eV": 1.22, "spread_as_percent_of_the_mean_size": 98}}, "explaining_quantities": {"about": "These are for the first supercell, and the charges that came out stable, except those whose energy is only an estimate. Each functional relaxes from the last one's structure, and stops once it's predicted to gain under 8 meV more (16 in r²SCAN, after its first step), so distances may be a few hundredths of an Å off its own minimum, or still the last one's. One k-point can split bonds that should be equal, by as much as 6% for a soft centre in a narrow gap, and so a splitting of that size doesn't show a real distortion. A guest's move off its site may be false too. Orbitals are Kohn–Sham ones at the supercell's one k-point, which misses the band edges, and count from that functional's own valence-band top with no correction for the cell's charge, so they aren't transition levels. The nearest atoms needn't all be bonded.", "host_band_edges_on_r²SCAN's_structure_with_the_mean_potentials_aligned": {"r²SCAN": {"valence_band_top_eV": 0.0, "conduction_band_bottom_eV": 3.54}, "HSE06": {"valence_band_top_eV": -0.8, "conduction_band_bottom_eV": 3.83}}, "host_static_permittivity_in_r²SCAN_principal_values": [12.3, 12.3, 18.1], "r²SCAN": {"moments_and_shares": "within VASP's atomic spheres", "nearest_atoms_of_the_replaced_atom_Å": {"O": [1.93, 1.93, 1.93, 2.07, 2.07, 2.07]}, "by_charge": {"+2": {"nearest_atoms_Å": {"O": [1.81, 1.81, 1.81, 1.95, 1.95, 1.95]}, "guest_off_its_site_Å": 0.12, "largest_move_of_a_host_atom_Å": 0.18, "the_cell's_moment_μB": 3, "moment_on_the_guest_μB": 2.48, "highest_filled_orbital": {"eV": -0.16, "percent_on_the_guest": 0}, "lowest_empty_orbital": {"eV": 1.29, "percent_on_the_guest": 75}}, "+1": {"is_settled": false, "nearest_atoms_Å": {"O": [1.83, 1.85, 1.95, 1.97, 2.0, 2.12]}, "guest_off_its_site_Å": 0.06, "largest_move_of_a_host_atom_Å": 0.14, "the_cell's_moment_μB": 4, "moment_on_the_guest_μB": 3.41, "highest_filled_orbital": {"eV": 0.71, "percent_on_the_guest": 37}, "lowest_empty_orbital": {"eV": 1.29, "percent_on_the_guest": 44}}, "0": {"nearest_atoms_Å": {"O": [1.93, 1.93, 1.94, 2.12, 2.12, 2.12]}, "guest_off_its_site_Å": 0.03, "largest_move_of_a_host_atom_Å": 0.03, "the_cell's_moment_μB": 5, "moment_on_the_guest_μB": 4.12, "highest_filled_orbital": {"eV": 0.69, "percent_on_the_guest": 34}, "lowest_empty_orbital": {"eV": 2.83, "percent_on_the_guest": 89}}, "-1": {"nearest_atoms_Å": {"O": [1.98, 2.03, 2.04, 2.16, 2.18, 2.19]}, "guest_off_its_site_Å": 0.05, "largest_move_of_a_host_atom_Å": 0.12, "the_cell's_moment_μB": 4, "moment_on_the_guest_μB": 3.61, "highest_filled_orbital": {"eV": 3.96, "percent_on_the_guest": 92}, "lowest_empty_orbital": {"eV": 4.81, "percent_on_the_guest": 0}}}}, "HSE06": {"moments_and_shares": "Hirshfeld's and Voronoi's, in our DFT code", "nearest_atoms_of_the_replaced_atom_Å": {"O": [1.93, 1.93, 1.93, 2.07, 2.07, 2.07]}, "by_charge": {"+2": {"nearest_atoms_Å": {"O": [1.8, 1.8, 1.94, 1.94, 1.94]}, "guest_off_its_site_Å": 0.13, "largest_move_of_a_host_atom_Å": 0.2, "the_cell's_moment_μB": 3, "moment_on_the_guest_μB": 2.75, "highest_filled_orbital": {"eV": -0.17, "percent_on_the_guest": 0}, "lowest_empty_orbital": {"eV": 2.48, "percent_on_the_guest": 38}}, "+1": {"nearest_atoms_Å": {"O": [1.83, 1.84, 1.95, 1.96, 1.98, 2.11]}, "guest_off_its_site_Å": 0.06, "largest_move_of_a_host_atom_Å": 0.15, "the_cell's_moment_μB": 4, "moment_on_the_guest_μB": 3.54, "highest_filled_orbital": {"eV": 0.3, "percent_on_the_guest": 19}, "lowest_empty_orbital": {"eV": 2.19, "percent_on_the_guest": 37}}, "0": {"nearest_atoms_Å": {"O": [1.94, 1.94, 1.94, 2.11, 2.11, 2.11]}, "guest_off_its_site_Å": 0.03, "largest_move_of_a_host_atom_Å": 0.02, "the_cell's_moment_μB": 5, "moment_on_the_guest_μB": 4.21, "highest_filled_orbital": {"eV": 0.35, "percent_on_the_guest": 18}, "lowest_empty_orbital": {"eV": 4.6, "percent_on_the_guest": 84}}, "-1": {"nearest_atoms_Å": {"O": [1.99, 2.04, 2.05, 2.17, 2.18, 2.19]}, "guest_off_its_site_Å": 0.06, "largest_move_of_a_host_atom_Å": 0.13, "the_cell's_moment_μB": 4, "moment_on_the_guest_μB": 3.61, "highest_filled_orbital": {"eV": 3.16, "percent_on_the_guest": 86}, "lowest_empty_orbital": {"eV": 5.94, "percent_on_the_guest": 0}}}}, "DD-RSH-CAM": {"moments_and_shares": "Hirshfeld's and Voronoi's, in our DFT code", "nearest_atoms_of_the_replaced_atom_Å": {"O": [1.93, 1.93, 1.93, 2.07, 2.07, 2.07]}, "by_charge": {"+3": {"is_settled": false, "nearest_atoms_Å": {"O": [1.96, 1.97, 2.04, 2.05, 2.06]}, "guest_off_its_site_Å": 0.22, "largest_move_of_a_host_atom_Å": 0.21, "the_cell's_moment_μB": 8, "moment_on_the_guest_μB": 4.41, "highest_filled_orbital": {"eV": -0.11, "percent_on_the_guest": 5}, "lowest_empty_orbital": {"eV": 3.6, "percent_on_the_guest": 6}}, "+2": {"nearest_atoms_Å": {"O": [1.96, 1.97, 2.04, 2.05, 2.06]}, "guest_off_its_site_Å": 0.22, "largest_move_of_a_host_atom_Å": 0.2, "the_cell's_moment_μB": 7, "moment_on_the_guest_μB": 4.4, "highest_filled_orbital": {"eV": -0.14, "percent_on_the_guest": 0}, "lowest_empty_orbital": {"eV": 3.45, "percent_on_the_guest": 6}}, "+1": {"nearest_atoms_Å": {"O": [1.93, 1.93, 1.98, 2.04, 2.07, 2.08]}, "guest_off_its_site_Å": 0.14, "largest_move_of_a_host_atom_Å": 0.19, "the_cell's_moment_μB": 4, "moment_on_the_guest_μB": 4.38, "highest_filled_orbital": {"eV": -0.07, "percent_on_the_guest": 6}, "lowest_empty_orbital": {"eV": 3.68, "percent_on_the_guest": 2}}, "0": {"nearest_atoms_Å": {"O": [1.94, 1.94, 1.95, 2.1, 2.1, 2.1]}, "guest_off_its_site_Å": 0.02, "largest_move_of_a_host_atom_Å": 0.03, "the_cell's_moment_μB": 5, "moment_on_the_guest_μB": 4.4, "highest_filled_orbital": {"eV": -0.01, "percent_on_the_guest": 6}, "lowest_empty_orbital": {"eV": 7.15, "percent_on_the_guest": 22}}, "-1": {"nearest_atoms_Å": {"O": [2.0, 2.05, 2.06, 2.17, 2.18, 2.2]}, "guest_off_its_site_Å": 0.06, "largest_move_of_a_host_atom_Å": 0.15, "the_cell's_moment_μB": 4, "moment_on_the_guest_μB": 3.7, "highest_filled_orbital": {"eV": 2.74, "percent_on_the_guest": 86}, "lowest_empty_orbital": {"eV": 7.26, "percent_on_the_guest": 1}}}}}, "structure": {"host": {"relaxed_in": "r²SCAN", "relaxed_by": "our DFT code", "cell": {"a": 4.986, "c": 13.444}, "sites": [["Ga", "12c", 0, 0, 0.1446], ["O", "18e", 0.3036, 0, 0.25]], "starting_structure": "a measured one from the Crystallography Open Database"}, "defect_in_r²SCAN": {"supercell_vectors_Å": [[-4.986, -8.635, 0.0], [-9.971, 0.0, 0.0], [-4.986, -2.878, -8.962]], "the_16_nearest_atoms_from_the_guest_by_charge_Å": {"+2": [["O", -1.59, 0.08, -0.87], ["O", 0.73, -1.41, -0.86], ["O", 0.86, 1.34, -0.87], ["O", 1.47, 0.02, 1.28], ["O", -0.72, -1.28, 1.28], ["O", -0.75, 1.27, 1.28], ["Ga", 0.0, 0.0, 2.81], ["Ga", -0.02, -2.92, 0.48], ["Ga", 2.54, 1.44, 0.48], ["Ga", -2.52, 1.48, 0.48], ["O", 3.24, 0.15, -0.94], ["O", -1.49, -2.88, -0.94], ["O", -1.75, 2.73, -0.94], ["Ga", 2.51, -1.41, -1.78], ["Ga", -0.03, 2.88, -1.78], ["Ga", -2.48, -1.47, -1.78]], "+1, not settled": [["O", 0.76, -1.45, -0.83], ["O", 0.93, 1.36, -0.84], ["O", -1.74, 0.12, -0.88], ["O", -0.72, 1.27, 1.32], ["O", -0.72, -1.3, 1.34], ["O", 1.56, 0.0, 1.44], ["Ga", 0.05, -0.02, 2.82], ["Ga", -2.51, 1.44, 0.52], ["Ga", 2.53, 1.41, 0.58], ["Ga", 0.0, -2.91, 0.55], ["Ga", -0.01, 2.87, -1.72], ["Ga", -2.49, -1.45, -1.71], ["O", -1.48, -2.89, -0.88], ["O", -1.74, 2.74, -0.88], ["O", 3.25, 0.13, -0.87], ["Ga", 2.52, -1.43, -1.72]], "0": [["O", 0.77, -1.58, -0.8], ["O", -1.76, 0.13, -0.8], ["O", 0.99, 1.46, -0.8], ["O", 1.53, 0.0, 1.47], ["O", -0.77, 1.32, 1.47], ["O", -0.76, -1.33, 1.47], ["Ga", 0.0, 0.0, 2.84], ["Ga", -2.49, 1.44, 0.63], ["Ga", 2.5, 1.44, 0.63], ["Ga", 0.0, -2.88, 0.63], ["Ga", -2.5, -1.45, -1.62], ["Ga", 0.0, 2.89, -1.62], ["Ga", 2.5, -1.44, -1.62], ["O", -1.51, -2.88, -0.79], ["O", 3.25, 0.13, -0.79], ["O", -1.74, 2.75, -0.79]], "-1": [["O", 0.77, -1.63, -0.82], ["O", 1.04, 1.54, -0.81], ["O", -1.86, 0.17, -0.82], ["O", -0.79, 1.35, 1.5], ["O", 1.55, 0.03, 1.53], ["O", -0.8, -1.35, 1.53], ["Ga", -0.02, 0.01, 2.82], ["Ga", -0.02, -2.83, 0.63], ["Ga", 2.45, 1.45, 0.63], ["Ga", -2.49, 1.43, 0.62], ["Ga", 2.48, -1.43, -1.6], ["Ga", -2.52, -1.42, -1.59], ["Ga", -0.01, 2.89, -1.6], ["O", 3.24, 0.14, -0.78], ["O", -1.54, -2.86, -0.78], ["O", -1.75, 2.78, -0.78]]}}}, "notes": {"on all the methods": ["Charges from +3 to −3 were calculated, in a supercell of 80 atoms whose images lie 10.0 Å apart. There, at one mean-value k-point, away from Γ, VASP relaxed 65 defect structures with PBEsol, and then, with r²SCAN, the best at each charge that the defect held. A relaxation stops, often at its first step in the second functional, once it is predicted to gain under 4 meV more in the first or 8 meV in the second (16 after its first step), and that gain is counted. One that runs out of steps may have up to 50 meV left. The size correction (after Kumagai and Oba) uses a static permittivity of 12.3 to 18.1 by axis. Of the structures in PBEsol, 16 began from random distortions, at charges of +2, +1, 0 and −1. Where PBEsol left other forms near the best there, the lowest few were relaxed in r²SCAN too. That stage found no clearly lower state that is counted.", "With r²SCAN, VASP also ran the states that are stable or nearly so in a larger supercell, of 190 atoms whose images lie 13.3 Å apart, but not every run there finished and came to rest. So they all keep the first cell's energies.", "Only the nearest neighbours are listed, so longer bonds may be left out.", "Every value leaves out spin–orbit coupling, which in r²SCAN hardly changes the host's gap.", "The host was relaxed with its symmetry kept. On a coarser k-mesh that both codes took, VASP's gap with the supercell's PAW files differs from our DFT code's in HSE06 by −0.019 eV (−0.4%), and in DD-RSH-CAM by −0.041 eV (−0.7%). The conduction-band bottom is set by our DFT code's gap, so depths below it from VASP's cells would change by as much against VASP's own.", "DD-RSH-CAM's share of exact exchange comes from the electronic permittivity in r²SCAN, and wasn't made self-consistent. Fitted to the screening in the random-phase approximation on r²SCAN's bands, its inverse range is 1.53 Å⁻¹.", "The search can still miss a lower structure. In 91 settled defects of a random sample, twelve further random starting structures at each charge that they held lowered the least energy at some Fermi level by over 0.1 eV in 11, in r²SCAN's first supercell. The median of those falls was 0.4 eV (17% of the gap), and the largest 1.9 eV. Counting unstable charges too, 27 of 424 states fell by over 0.1 eV. This record's values include no such further random structures.", "To scale any error here, 0.1 eV is 2.2% of this crystal's gap in HSE06. The tests and other runs of ours that the methods' notes cite mostly used earlier builds of the programs."], "on r²SCAN": ["At a charge of +3, HSE06's search found another spin lower, by up to 1.49 eV. That may not have been run or counted in r²SCAN, so its energy there may be too high, and a level wrong or missing.", "Aligned by the mean electrostatic potential, HSE06's valence-band top lies 0.80 eV below r²SCAN's, and its conduction-band bottom 0.29 eV above r²SCAN's, whose gap is 3.54 eV with the supercell's settings. Unless it is said below, a deep level stays put while those edges move, so its depth changes by that edge's shift.", "At a charge of −1, with four unpaired electrons and 92% of the atoms' spin on one Fe, it has 6 O at 1.98 to 2.19 Å, where Ga had 6 O at 1.93 to 2.07 Å. At a charge of 0, with five unpaired electrons and 85% of the atoms' spin on one Fe, it has 6 O at 1.93 to 2.12 Å, where Ga had 6 O at 1.93 to 2.07 Å. At a charge of +1, with four unpaired electrons and 86% of the atoms' spin on one Fe, it has 6 O at 1.83 to 2.12 Å, where Ga had 6 O at 1.93 to 2.07 Å. At a charge of +2, with three unpaired electrons and 81% of the atoms' spin on one Fe, it has 6 O at 1.81 to 1.95 Å, where Ga had 6 O at 1.93 to 2.07 Å.", "At a charge of +1 the defect can capture an electron from the conduction-band bottom, which frees 3.04 eV. The atoms then move, by 1.7 amu^½ Å in mass-weighted distance, and give 1.07 eV to phonons, so the emission peaks at 1.97 eV. Of that relaxation, 0.36 eV is the correction for the cell's size, mostly for the ions' polarisation beyond it. The motion and its forces are only those within the cell. By the forces that set off that motion, the phonons' mean energy is 75 meV, and so the Huang–Rhys factor is 14. That makes the band 0.67 eV wide at half its height in the cold, and 0.70 eV at 300 K. The two states' parabolas cross 0.90 eV up, which is the classical barrier to capture without light. Any error in HSE06's gap passes into these energies. Stiff modes rule the phonons' mean energy, so the Huang–Rhys factor is a lower bound. This isn't the light of a transition within Fe's own d or f shells, which wasn't calculated. In our tests of an earlier version of this method in GaN, emission peaks were 0.15 to 0.9 eV too low, or 4 to 26% of its gap.", "Where Fe has a partly filled d or f shell, its levels are less sure, since r²SCAN misplaces such a shell. The spin isn't settled, since with two unpaired electrons the charge of +1 lies only about 0.03 eV higher than with four. At a charge of +3 a state with four unpaired electrons lay lowest in PBEsol, but had some of its charge in a band. So the one that was kept, with no unpaired electrons, may be an excited state, and that charge more stable than it seems.", "No formation energy is given at a charge of +3, where the spin that lay lowest in PBEsol had some of its charge in a band, so that the one that was kept may be an excited state.", "O₂ is taken as no richer than at 1000 K and 1 bar, and all else is at 0 K. With the Fermi level less than 1.38 eV above the valence-band top, or less than 0.12 eV below the conduction-band bottom, its energy is below zero, so it would form until it had pushed the Fermi level back.", "The charge +1 is stable by only 0.05 eV, which is within this method's error, so it may not be stable at all. HSE06 often makes so wide a gap too narrow, by a few tenths of an eV or, in the widest, by over 2 eV, so levels may lie further from one edge or both than is given, and one just inside the true gap may be missed. The edges' error also passes into the formation energies of charged states, and of those with a shallow or localised carrier.", "The chemical potentials rest on energies at 0 K in r²SCAN, by our DFT code, of the elements, the host and any competing phases, each relaxed within its symmetry and searched for lower magnetic states in small cells. Those phases were picked from lists of known and predicted crystals by earlier calculations and learned potentials' estimates, so one may have been missed. Unmeasured cells that seem to be only the host with a little of the guest weren't counted.", "The formation energy depends only on the difference between the two chemical potentials, and other pairs may give the same."], "on HSE06": ["Our DFT code then relaxed the perfect cell and ten of the defect's structures in HSE06, on the same lattice. The perfect cell's atoms hardly moved. The valence-band top and the gap of 4.64 eV are HSE06's by our DFT code for the crystal's own cell, whose atoms were relaxed likewise, but on a k-mesh and with its symmetry kept. That hardly changed the gap.", "At each structure's end our DFT code searched for a lower electronic state, with the net spin free. The atoms were held in that search, so it can miss a state that is lower only once they have moved. At a charge of +3 the state that counts is that search's, with two unpaired electrons, and lies 1.49 eV below the state with eight unpaired electrons from which the search began, which is part of its gain on relaxing.", "At a charge of +3 the defect was also relaxed from the structure and spin that it has in DD-RSH-CAM, which gave the state that counts, whose gain on relaxing is from there. At a charge of +2 the defect was also relaxed from the structure and spin that it has in DD-RSH-CAM, which gave no clearly lower state that it holds tightly. At a charge of +1 the defect was also relaxed from the structure and spin that it has in DD-RSH-CAM, which gave no clearly lower state that it holds tightly.", "As the Fermi level rises through the gap, the defect's charge goes from +2 to +1, then 0, then −1. (+2/+1) lies 0.83 eV above the valence-band top and 3.81 eV below the conduction-band bottom. (+1/0) lies 0.95 eV above the valence-band top and 3.68 eV below the conduction-band bottom. (0/−1) lies 3.87 eV above the valence-band top and 0.77 eV below the conduction-band bottom.", "Counting from the valence-band top, the study from r²SCAN's energies, in the same gap, has (+2/+1) at 1.49 eV; (+1/0) at 1.60 eV; (0/−1) at 4.19 eV.", "At a charge of −1, with four unpaired electrons and 90% of the atoms' spin on one Fe, it has 6 O at 1.99 to 2.19 Å, where Ga had 6 O at 1.93 to 2.07 Å. At a charge of 0, with five unpaired electrons and 84% of the atoms' spin on one Fe, it has 6 O at 1.94 to 2.11 Å, where Ga had 6 O at 1.93 to 2.07 Å. At a charge of +1, with four unpaired electrons and 87% of the atoms' spin on one Fe, it has 6 O at 1.83 to 2.11 Å, where Ga had 6 O at 1.93 to 2.07 Å.", "The defect's own relaxation in HSE06 gained 1.55 eV at +3, 0.03 eV at +2, 0.02 eV at +1, 0.01 eV at 0 and 0.01 eV at −1.", "At a charge of +1 the defect can capture an electron from the conduction-band bottom, which frees 3.68 eV. The atoms then move, by 1.7 amu^½ Å in mass-weighted distance, and give 1.19 eV to phonons, so the emission peaks at 2.50 eV. Of that relaxation, 0.37 eV is the correction for the cell's size, mostly for the ions' polarisation beyond it. The motion and its forces are only those within the cell. By the forces that set off that motion, the phonons' mean energy is 78 meV, and so the Huang–Rhys factor is 15. That makes the band 0.71 eV wide at half its height in the cold, and 0.75 eV at 300 K. The two states' parabolas cross 1.3 eV up, which is the classical barrier to capture without light. Any error in HSE06's gap passes into these energies. Stiff modes rule the phonons' mean energy, so the Huang–Rhys factor is a lower bound. This isn't the light of a transition within Fe's own d or f shells, which wasn't calculated. This hybrid's light, as it's calculated here, wasn't checked against measurement.", "Where Fe has a partly filled d or f shell, its levels are less sure, since its starting structures and spins come from semilocal functionals, and a hybrid too can misplace such a shell.", "The charge +1 is stable by only 0.06 eV, which is within this method's error, so it may not be stable at all. HSE06 often makes so wide a gap too narrow, by a few tenths of an eV or, in the widest, by over 2 eV, so levels may lie further from one edge or both than is given, and one just inside the true gap may be missed."], "on DD-RSH-CAM": ["Our DFT code then relaxed the perfect cell and ten of the defect's structures in DD-RSH-CAM, on the same lattice. The perfect cell's atoms moved by up to 0.01 Å, which gained 0.00 eV, and the defect's structures were given the same moves beforehand. The valence-band top and the gap of 5.89 eV are DD-RSH-CAM's by our DFT code for the crystal's own cell, whose atoms were relaxed likewise, but on a k-mesh and with its symmetry kept. That hardly changed the gap. DD-RSH-CAM's share of exact exchange falls from 100% at short range to 25% at long range, which is the inverse of the crystal's electronic permittivity, and is half way between at 0.3 Å.", "At a charge of +3 the last holes include some on the host's atoms, up to 4.5 Å from the guest. Their level of 1.02 eV is hardly deeper, if at all, than that of a hole in the perfect crystal, which we estimate at 1.29 eV. So that charge isn't counted. Whether a charge more positive than +2 is stable isn't known.", "At each structure's end our DFT code searched for a lower electronic state, with the net spin free. The atoms were held in that search, so it can miss a state that is lower only once they have moved. At a charge of +3 the state that counts is that search's, with eight unpaired electrons, and lies 0.04 eV below the state with four unpaired electrons from which the search began, which is part of its gain on relaxing. At a charge of +2 the state that counts is that search's, with seven unpaired electrons, and lies 0.04 eV below the state with three unpaired electrons from which the search began, which is part of its gain on relaxing.", "At a charge of +3 the defect was also relaxed from the structure and spin that it has in HSE06, which gave no clearly lower state that it holds tightly. At a charge of +2 the defect was also relaxed from the structure and spin that it has in HSE06, which gave no clearly lower state that it holds tightly. At a charge of +1 the defect was also relaxed from the structure and spin that it has in HSE06, which gave no clearly lower state that it holds tightly.", "As the Fermi level rises through the gap, the defect's charge seems to go from +3 to +2, then +1, then 0, then −1. (+3/+2) isn't settled, and came out 1.02 eV above the valence-band top and 4.88 eV below the conduction-band bottom. (+2/+1) lies 1.08 eV above the valence-band top and 4.81 eV below the conduction-band bottom. (+1/0) lies 1.27 eV above the valence-band top and 4.63 eV below the conduction-band bottom. (0/−1) lies 5.11 eV above the valence-band top and 0.78 eV below the conduction-band bottom.", "Counting from the valence-band top, the study from r²SCAN's energies, in HSE06's gap of 4.6 eV, has (+2/+1) at 1.49 eV; (+1/0) at 1.60 eV; (0/−1) at 4.19 eV. That puts (+2/+1) 3.15 eV, (+1/0) 3.04 eV and (0/−1) 0.45 eV below HSE06's conduction-band bottom.", "At a charge of −1, with four unpaired electrons and 92% of the atoms' spin on one Fe, it has 6 O at 2.00 to 2.20 Å, where Ga had 6 O at 1.93 to 2.07 Å. At a charge of 0, with five unpaired electrons and 88% of the atoms' spin on one Fe, it has 6 O at 1.94 to 2.10 Å, where Ga had 6 O at 1.93 to 2.07 Å. At a charge of +1, with four unpaired electrons and 76% of the atoms' spin on one Fe, it has 6 O at 1.93 to 2.08 Å, where Ga had 6 O at 1.93 to 2.07 Å.", "The defect's own relaxation in DD-RSH-CAM gained 2.03 eV at +3, 0.85 eV at +2, 0.48 eV at +1, 0.02 eV at 0 and 0.03 eV at −1.", "At a charge of +1 the defect can capture an electron from the conduction-band bottom, which frees 4.63 eV. The atoms then move, by 2.9 amu^½ Å in mass-weighted distance, and give 1.54 eV to phonons, so the emission peaks at 3.09 eV. Of that relaxation, 0.38 eV is the correction for the cell's size, mostly for the ions' polarisation beyond it. The motion and its forces are only those within the cell. By the forces that set off that motion, the phonons' mean energy is 52 meV, and so the Huang–Rhys factor is 30. That makes the band 0.66 eV wide at half its height in the cold, and 0.76 eV at 300 K. The two states' parabolas cross 1.6 eV up, which is the classical barrier to capture without light. Any error in DD-RSH-CAM's gap passes into these energies. Stiff modes rule the phonons' mean energy, so the Huang–Rhys factor is a lower bound. This isn't the light of a transition within Fe's own d or f shells, which wasn't calculated. This hybrid's light, as it's calculated here, wasn't checked against measurement.", "Where Fe has a partly filled d or f shell, its levels are less sure, since its starting structures and spins come from semilocal functionals, and a hybrid too can misplace such a shell.", "The charge +1 is stable by only 0.09 eV, which is within this method's error, so it may not be stable at all. In our tests on oxides of Zn, Cd or main-group metals, DD-RSH-CAM's gap was usually wider than the measured one, in nine of them by 0.7 eV on average. So this gap may be too wide, and levels may lie nearer one edge or both than is given.", "The search can miss holes that are trapped on separate anions, and the hybrid was given a further start for them only where its notes say so, on one choice of atoms. So a state with several holes may lie lower than any here, by some tenths of an eV or more, which would move or add levels on the valence band's side.", "No charge more positive than +3 was calculated, though it may reach one, so a level may be missing, and the formation energy too high."]}, "run_times": ["HSE06 single point, with a search for lower states, in our DFT code (80 atoms): 212 s on 8 vCPUs (AMD EPYC).", "HSE06 relaxation, with a search for lower states, in our DFT code (80 atoms): 111 s on 8 vCPUs (AMD EPYC).", "HSE06 band edges of the host in our DFT code (10 atoms): 11 s on 16 vCPUs (AMD EPYC).", "HSE06 relaxation of the host's own cell in our DFT code (10 atoms): 19 s on 8 vCPUs (AMD EPYC).", "HSE06 relaxation, with a search for lower states, in our DFT code, 10 runs (80 atoms): 18 to 68 s each on one H200.", "DD-RSH-CAM single point, with a search for lower states, in our DFT code (80 atoms): 341 s on 8 vCPUs (AMD EPYC).", "DD-RSH-CAM relaxation, with a search for lower states, in our DFT code (80 atoms): 235 s on 8 vCPUs (AMD EPYC).", "DD-RSH-CAM band edges of the host in our DFT code (10 atoms): 16 s on 16 vCPUs (AMD EPYC).", "DD-RSH-CAM relaxation of the host's own cell in our DFT code (10 atoms): 51 s on 8 vCPUs (AMD EPYC).", "DD-RSH-CAM band edges of the host in our DFT code (10 atoms): 34 s on 8 vCPUs (AMD EPYC).", "DD-RSH-CAM relaxation, with a search for lower states, in our DFT code, 11 runs (80 atoms): 18 to 128 s each on one H200.", "HSE06 single point, with a search for lower states, in our DFT code (80 atoms): 13 s on one H200.", "DD-RSH-CAM single point, with a search for lower states, in our DFT code (80 atoms): 27 s on one H200.", "HSE06 single point of a reference in our DFT code, 2 runs (1 to 4 atoms): 37 to 72 s each on 8 vCPUs (AMD EPYC).", "r²SCAN single point, with a search for lower states, in our DFT code, 5 runs (80 atoms): 33 to 246 s each on 8 vCPUs (AMD EPYC, Intel Xeon).", "r²SCAN single point of a reference in our DFT code, 2 runs (1 to 4 atoms): 4 to 8 s each on 8 vCPUs (AMD EPYC)."]}